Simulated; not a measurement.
{"material": "amorphous SiO₂/largely crystalline HfO₂ with an oxide layer of 50% Dy and 50% Pa", "family": "dipole layers between amorphous silica and largely crystalline hafnia", "design": {"dopant": "Dy", "codopant": "Pa", "share": 50}, "added_cations_1e14_per_cm2": {"Dy": 3.63, "Pa": 3.63}, "method": "Learned potentials made this structure. NEP89 quenched the two films, and PET-MAD relaxed them, and then, with every mass set to 25 u, melted the middle of the stack at 5000 K, held it at 3200 K for 4.5 ps, cooled it to 1400 K in 9 ps and then to 100 K, and relaxed it. r²SCAN in our DFT code at 500 eV (PAW, Γ point, dipole correction) then relaxed it for up to 12 steps, towards 0.12 eV/Å. Atoms tagged 0 stayed where the potentials put them, and those tagged 2 moved as one body. The undoped stacks' and crystalline oxides' values were calculated beforehand in our DFT code, with the same PAW files. A threshold shift is the vacuum step of a blank, which is the same stack with a layer of HfO₂, less this stack's. The learned potential is poor for open 4f shells, so it melted Y in place of Dy, and only the DFT relaxation tells the two apart. There Dy is trivalent, with its 4f electrons held in the core, so their levels are left out of the gap.", "check_against_measurements": "This method missed its check: for six elements, differences between mean shifts were 0.32 V off, where 0.25 was allowed and predicting no change gives 0.44. That supports a large change's direction, and not its size. The other quantities are unchecked. Measured with Dy alone, in other stacks: about −0.25 V from a 1 nm cap, of which an unknown share reached the interface (Van Elshocht et al., Journal of Vacuum Science and Technology B 27, 209, 2009). No measured shift was compared for Pa.", "limits": "There is no silicon channel, gate metal or fixed charge, and the layer was put at the interface by hand. The potentials have no explicit long-range electrostatics. PET-MAD's energies favour large dipoles more than r²SCAN's do, so it probably exaggerates differences between layers. The slab's free faces can set its gap. The melt's height is fixed by an assumed volume for each oxide, which the added thickness mostly repeats.", "note": "This is one small glass. Its step scatters from glass to glass by 0.6 to 1.2 V, depending on the layer, so only the mean of many is a prediction. A state's shares are as our DFT code divides it among the atoms, and another division would give other shares.", "caution": "Some of these results are doubtful; see the notes after them.", "zero_of_the_shifts": "The blank only adds HfO₂ to HfO₂, which should shift nothing, yet its vacuum step lies 0.26 ± 0.05 V from that of the stack with no layer, for an unknown cause. So the zero of these shifts is unsure by about that much, and those from the blank were mostly more negative than the measured ones. This layer's mean shift is negative from the blank and positive from the stack with no layer, so the calculation doesn't show which way it moves a threshold.", "threshold_shift_of_all_cells_V": {"mean": -0.192, "standard_error": 0.068, "cells": 128, "mean_from_the_stack_with_no_layer": 0.073}, "r2SCAN": {"vacuum_step_hafnia_less_silica_eV": -1.678, "slab_gap_eV": 3.507, "highest_filled_state_shares": {"O": 0.86, "Si": 0.0, "Hf": 0.02, "Dy": 0.01, "Pa": 0.11}, "lowest_empty_state_shares": {"O": 0.1, "Si": 0.0, "Hf": 0.0, "Dy": 0.0, "Pa": 0.89}, "threshold_shift_V": 0.033, "largest_force_left_eV_per_angstrom": 0.092, "dopants": {"Dy": {"effective_coordination_number": 5.52, "oxygen_bond_angstrom": 2.289, "share_of_its_oxygens_on_Si": 0.14, "share_of_its_oxygens_on_Hf": 0.57}, "Pa": {"effective_coordination_number": 4.71, "oxygen_bond_angstrom": 2.136, "share_of_its_oxygens_on_Si": 0.22, "share_of_its_oxygens_on_Hf": 0.39}}, "Si_O_Si_bridges": 45, "oxygens_on_one_Si": 6, "O_O_bonds": 0}, "structure_from_the_learned_potentials": {"cell_angstrom": [10.5, 10.5, 29.0], "elements": "O Si Si O O Si Si O O Si O O Si O O O O O Si O O O O O O O O O Si O O Si O O O Si Si O O O Si O O O Si O O Si O O Si Si Si O Si O O O O Si O O Si Si Si O Si Si O O O O O O Hf O Hf Hf O O O O Hf Hf O Hf O O O O O O Hf Hf O O Hf Hf O O Hf O O Hf Hf O O O O Hf Hf O O Hf O O Hf O O O O O Hf O O Hf O Hf O Hf O O O O Hf O O O Hf O O O O Hf Dy O Pa O O Dy Pa Pa O O Dy O O O O O O O O O Pa O O Dy", "tags": "011101000001011010001111010101010000000011110111101000111001010111011001112211222121221112221211221122122221111211211122121212111222221211221121111111111111111111111111", "positions_angstrom": [[0.079, 10.281, 7.434], [7.842, 3.044, 11.547], [6.97, 5.712, 10.58], [0.847, 3.946, 9.634], [1.404, 2.57, 7.23], [6.745, 3.318, 8.899], [5.028, 10.358, 6.799], [2.867, 2.865, 5.12], [10.083, 4.404, 7.454], [9.795, 4.608, 5.843], [2.537, 8.238, 8.203], [7.643, 4.678, 11.648], [1.362, 2.436, 5.609], [5.604, 6.219, 11.303], [3.714, 0.051, 16.815], [9.0, 10.304, 5.275], [7.886, 7.009, 10.279], [5.268, 10.115, 8.378], [1.043, 3.939, 8.03], [8.203, 4.44, 5.491], [8.607, 9.122, 8.804], [3.479, 7.263, 12.114], [1.132, 2.844, 12.49], [1.324, 6.556, 9.842], [4.459, 1.349, 6.495], [9.187, 9.027, 11.357], [0.972, 0.906, 5.219], [4.464, 8.299, 10.014], [0.024, 10.211, 5.797], [2.816, 4.124, 13.961], [4.045, 9.175, 6.266], [5.068, 2.027, 11.054], [6.815, 3.069, 7.274], [0.403, 8.743, 5.276], [2.076, 5.134, 7.636], [9.358, 0.05, 8.487], [3.682, 5.298, 7.857], [0.218, 3.483, 5.082], [10.279, 6.094, 5.393], [7.656, 1.917, 5.156], [4.186, 6.843, 10.704], [0.731, 9.007, 9.774], [9.037, 2.66, 12.588], [3.805, 2.698, 11.828], [0.621, 7.326, 6.016], [3.9, 5.746, 9.456], [10.259, 5.621, 11.616], [5.244, 9.698, 9.938], [6.714, 9.42, 10.552], [2.228, 7.192, 5.805], [0.01, 9.925, 10.885], [4.264, 2.882, 5.966], [7.805, 0.562, 6.02], [8.265, 0.832, 7.566], [10.374, 3.01, 13.538], [5.393, 2.659, 9.567], [6.697, 4.933, 9.175], [6.435, 10.212, 6.016], [4.238, 3.925, 7.224], [1.005, 5.224, 10.674], [4.31, 6.599, 7.104], [7.989, 10.332, 16.255], [3.308, 7.849, 6.814], [2.584, 3.589, 12.445], [1.145, 7.794, 8.853], [9.878, 0.628, 9.914], [7.058, 3.302, 5.704], [8.07, 8.617, 10.245], [4.685, 0.454, 10.822], [5.545, 3.432, 5.087], [0.199, 7.421, 7.6], [5.818, 4.892, 14.368], [10.001, 7.207, 20.204], [6.864, 3.703, 19.887], [4.149, 3.682, 22.392], [0.267, 3.684, 23.867], [6.039, 8.577, 19.69], [3.184, 7.008, 17.902], [5.564, 5.437, 21.909], [3.034, 5.432, 22.104], [2.708, 0.18, 23.915], [7.419, 8.705, 18.107], [6.812, 1.931, 23.493], [0.236, 5.338, 19.764], [8.286, 5.432, 22.104], [6.813, 8.93, 23.493], [3.829, 6.127, 15.802], [1.454, 3.538, 19.983], [1.613, 7.032, 16.663], [7.958, 7.18, 23.916], [5.518, 3.685, 23.864], [5.561, 1.934, 21.907], [2.984, 3.668, 18.717], [1.564, 8.929, 23.494], [10.205, 8.526, 13.718], [0.347, 2.152, 14.849], [1.563, 5.43, 23.495], [4.15, 7.182, 22.394], [6.38, 7.289, 16.069], [10.111, 9.563, 17.942], [1.563, 1.931, 23.492], [0.267, 0.184, 23.866], [9.181, 7.154, 15.841], [9.4, 3.682, 22.392], [9.399, 7.183, 22.393], [0.266, 7.186, 23.869], [0.312, 1.935, 21.909], [4.743, 8.689, 14.424], [9.503, 0.158, 20.218], [7.874, 6.7, 17.314], [5.618, 5.353, 19.84], [3.036, 8.931, 22.104], [4.594, 2.517, 18.118], [8.316, 3.567, 18.466], [7.958, 0.18, 23.915], [9.506, 3.664, 20.233], [8.316, 0.196, 18.262], [4.304, 3.678, 20.328], [2.708, 7.178, 23.917], [3.035, 1.933, 22.103], [7.002, 6.723, 19.405], [8.285, 8.932, 22.104], [3.089, 10.356, 18.722], [2.709, 3.681, 23.918], [2.047, 5.695, 18.951], [9.399, 0.182, 22.391], [1.553, 0.146, 20.104], [5.75, 1.919, 19.66], [4.323, 0.354, 20.169], [4.148, 0.182, 22.392], [5.516, 0.186, 23.865], [0.314, 5.436, 21.91], [8.285, 1.933, 22.103], [5.516, 7.185, 23.868], [0.334, 9.031, 19.744], [0.313, 8.935, 21.908], [9.649, 1.967, 18.191], [9.49, 5.302, 18.156], [6.814, 5.43, 23.494], [5.564, 8.935, 21.91], [4.526, 7.124, 20.265], [6.766, 0.038, 19.691], [7.959, 3.68, 23.917], [0.443, 1.81, 19.744], [5.826, 9.418, 16.303], [1.347, 6.693, 13.813], [5.329, 6.767, 14.081], [6.443, 2.267, 11.928], [7.088, 4.763, 17.254], [9.914, 9.296, 15.742], [2.363, 1.469, 15.75], [1.699, 5.397, 15.349], [2.347, 4.874, 11.506], [4.424, 5.279, 18.186], [5.034, 4.056, 16.253], [7.47, 7.092, 13.351], [2.146, 8.534, 18.88], [1.582, 10.085, 15.116], [10.169, 4.532, 14.182], [7.136, 1.907, 18.083], [7.962, 2.794, 9.901], [2.029, 1.681, 18.208], [4.68, 8.653, 18.175], [4.13, 2.175, 15.251], [9.445, 6.633, 13.388], [2.494, 3.858, 16.706], [1.048, 10.228, 12.028], [1.993, 8.778, 13.286]]}, "structure_after_r2SCAN": {"cell_angstrom": [10.5, 10.5, 29.0], "elements": "O Si Si O O Si Si O O Si O O Si O O O O O Si O O O O O O O O O Si O O Si O O O Si Si O O O Si O O O Si O O Si O O Si Si Si O Si O O O O Si O O Si Si Si O Si Si O O O O O O Hf O Hf Hf O O O O Hf Hf O Hf O O O O O O Hf Hf O O Hf Hf O O Hf O O Hf Hf O O O O Hf Hf O O Hf O O Hf O O O O O Hf O O Hf O Hf O Hf O O O O Hf O O O Hf O O O O Hf Dy O Pa O O Dy Pa Pa O O Dy O O O O O O O O O Pa O O Dy", "tags": "011101000001011010001111010101010000000011110111101000111001010111011001112211222121221112221211221122122221111211211122121212111222221211221121111111111111111111111111", "positions_angstrom": [[0.079, 10.281, 7.434], [7.877, 2.85, 11.44], [7.025, 5.625, 10.593], [0.852, 3.836, 9.611], [1.404, 2.57, 7.23], [6.758, 3.26, 8.875], [5.028, 10.358, 6.799], [2.867, 2.865, 5.12], [10.083, 4.404, 7.454], [9.795, 4.608, 5.843], [2.537, 8.238, 8.203], [7.694, 4.51, 11.628], [1.362, 2.436, 5.609], [5.615, 6.088, 11.276], [3.603, -0.698, 16.549], [9.0, 10.304, 5.275], [7.943, 6.938, 10.343], [5.268, 10.115, 8.378], [1.043, 3.939, 8.03], [8.203, 4.44, 5.491], [8.61, 9.106, 8.801], [3.384, 7.043, 11.992], [1.218, 2.584, 12.351], [1.307, 6.475, 9.836], [4.459, 1.349, 6.495], [9.124, 9.104, 11.341], [0.972, 0.906, 5.219], [4.478, 8.184, 9.964], [0.024, 10.211, 5.797], [2.973, 3.905, 13.826], [4.045, 9.175, 6.266], [5.106, 1.882, 10.968], [6.815, 3.069, 7.274], [0.403, 8.743, 5.276], [2.076, 5.134, 7.636], [9.358, 0.05, 8.487], [3.682, 5.298, 7.857], [0.218, 3.483, 5.082], [10.279, 6.094, 5.393], [7.656, 1.917, 5.156], [4.207, 6.735, 10.646], [0.724, 8.915, 9.83], [9.084, 2.332, 12.392], [3.86, 2.586, 11.692], [0.621, 7.326, 6.016], [3.914, 5.643, 9.441], [10.247, 5.366, 11.556], [5.237, 9.596, 9.9], [6.685, 9.294, 10.526], [2.228, 7.192, 5.805], [-0.004, 9.888, 10.895], [4.264, 2.882, 5.966], [7.805, 0.562, 6.02], [8.265, 0.832, 7.566], [10.425, 2.538, 13.351], [5.425, 2.552, 9.506], [6.746, 4.868, 9.19], [6.435, 10.212, 6.016], [4.238, 3.925, 7.224], [1.025, 5.104, 10.63], [4.31, 6.599, 7.104], [7.846, 9.573, 16.047], [3.308, 7.849, 6.814], [2.628, 3.392, 12.33], [1.153, 7.747, 8.859], [9.944, 0.608, 9.898], [7.058, 3.302, 5.704], [8.081, 8.57, 10.239], [4.674, 0.326, 10.799], [5.545, 3.432, 5.087], [0.199, 7.421, 7.6], [5.777, 4.334, 14.192], [9.836, 6.345, 19.899], [6.707, 2.842, 19.627], [3.946, 2.803, 22.088], [0.064, 2.806, 23.563], [5.887, 7.763, 19.456], [3.159, 6.22, 17.792], [5.362, 4.558, 21.605], [2.832, 4.553, 21.8], [2.506, -0.698, 23.611], [7.32, 7.896, 17.934], [6.61, 1.052, 23.189], [0.075, 4.482, 19.465], [8.083, 4.553, 21.801], [6.611, 8.052, 23.189], [3.723, 5.514, 15.769], [1.287, 2.682, 19.701], [1.519, 6.4, 16.59], [7.755, 6.301, 23.612], [5.315, 2.806, 23.56], [5.359, 1.056, 21.603], [2.823, 2.841, 18.433], [1.361, 8.05, 23.19], [10.027, 7.91, 13.452], [0.361, 1.546, 14.551], [1.361, 4.552, 23.191], [3.947, 6.303, 22.09], [6.256, 6.59, 15.912], [9.973, 8.741, 17.699], [1.36, 1.052, 23.189], [0.065, -0.694, 23.562], [9.07, 6.458, 15.634], [9.198, 2.803, 22.089], [9.197, 6.304, 22.089], [0.064, 6.307, 23.565], [0.11, 1.057, 21.605], [4.702, 8.095, 14.308], [9.334, -0.696, 19.938], [7.724, 5.927, 17.116], [5.492, 4.479, 19.552], [2.833, 8.052, 21.801], [4.396, 1.64, 17.826], [8.125, 2.734, 18.178], [7.756, -0.698, 23.611], [9.331, 2.808, 19.925], [8.161, -0.621, 18.064], [4.14, 2.805, 20.035], [2.505, 6.3, 23.613], [2.832, 1.055, 21.8], [6.839, 5.897, 19.167], [8.082, 8.054, 21.8], [2.921, 9.538, 18.449], [2.507, 2.802, 23.614], [1.878, 4.826, 18.642], [9.196, -0.696, 22.087], [1.381, -0.667, 19.81], [5.555, 1.082, 19.374], [4.14, -0.5, 19.893], [3.946, -0.696, 22.088], [5.314, -0.693, 23.561], [0.112, 4.557, 21.606], [8.083, 1.054, 21.799], [5.314, 6.306, 23.564], [0.199, 8.169, 19.466], [0.111, 8.056, 21.605], [9.465, 1.134, 17.899], [9.322, 4.47, 17.866], [6.611, 4.552, 23.19], [5.361, 8.056, 21.606], [4.318, 6.251, 19.918], [6.591, -0.784, 19.459], [7.757, 2.802, 23.613], [0.262, 0.976, 19.447], [5.696, 8.762, 16.126], [1.237, 6.191, 13.835], [5.21, 6.188, 13.934], [6.484, 2.096, 11.84], [6.889, 3.995, 17.04], [9.768, 8.638, 15.521], [2.283, 0.759, 15.568], [1.598, 4.842, 15.274], [2.355, 4.704, 11.444], [4.282, 4.396, 17.95], [4.824, 3.337, 15.903], [7.318, 6.659, 13.322], [2.047, 7.713, 18.736], [1.379, 9.403, 14.988], [10.164, 3.996, 14.102], [6.952, 1.065, 17.826], [7.997, 2.688, 9.808], [1.827, 0.855, 17.883], [4.549, 7.907, 17.946], [3.982, 1.474, 14.872], [9.246, 6.021, 13.355], [2.418, 3.064, 16.403], [0.994, 10.062, 12.103], [1.76, 8.266, 13.1]]}, "notes_on_the_results": {"known_limit": "Where our DFT code holds a lanthanide's 4f shell in the core, it uses pslibrary's PAW files with an added f projector. That projector was set by agreement with VASP, so a repeat in VASP isn't wholly independent. "}, "run_times": ["melt and quench of 2 cells with the learned potential PET-MAD, 64 runs (168 atoms): 2,068 to 5,717 s each on 4 vCPUs (AMD EPYC, Intel Xeon).", "r²SCAN relaxation in our DFT code, 128 runs (168 atoms): 324 to 1,745 s each on 16 vCPUs (AMD EPYC, Intel Xeon).", "HSE06 single point in our DFT code, 4 runs (168 atoms): 558 to 1,203 s each on 16 vCPUs (AMD EPYC, Intel Xeon)."]}